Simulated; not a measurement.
{"formula": "BaFe2S4", "space_group": "I4/m", "property": "vacancy", "of": {"defect": "S vacancy", "charge": 0}, "method": {"name": "r²SCAN supercell, relaxed in a fixed cell", "program": "dft", "known_error": "In 25 pure metals the vacancy's energy was 0.3 eV from the measured one on average and up to 1.1 eV off, and five vacancies other than O's in compounds with a gap were 0.2 to 1.1 eV too low; no alloy or metallic compound was checked, and of magnetic compounds only two oxides, whose O vacancies were 0.3 and 0.9 eV too high."}, "notes": ["Only the neutral defect was calculated, though in a crystal with a gap a charged one may cost less.", "The remaining notes are on the crystal's structure and ground state.", "A real form can lie above another if it is made at high pressure or temperature. DFT can also misrank two forms, as r²SCAN puts rutile above anatase, and hcp Co above bcc.", "r²SCAN can choose the wrong magnetic order, or give one to a crystal that really has none."], "caution": "The crystal's structure or ground state is in some doubt; see the notes after the results.", "structure": {"cell": {"a": 7.752, "c": 5.351}, "sites": [["Ba", "2a", 0, 0, 0], ["Fe", "4d", 0, 0.5, 0.25], ["S", "8h", 0.1945, 0.3801, 0]], "relaxed_in": "r²SCAN", "starting_structure": "a calculated one from the Materials Project"}, "values": {"formation_energy_with_its_atom_put_in_its_element_eV": null, "element_as": null, "change_of_net_moment_muB": null}, "ground_state": {"method": "r²SCAN", "program": "dft", "energy_above_hull_meV_per_atom": 9, "magnetic_order": "antiferromagnetic"}, "notes_on_the_results": {"notes": ["Its energy isn't settled. Of the 42 atoms over 5.0 Å away, it moves 1 by more than the 0.5 Å that is allowed. The largest such move is Ba's 0.52 Å, so the supercell may be too small for it, or the crystal unstable. In a supercell of 63 atoms that repeats every 11.0 Å, the calculation gave 2.11 eV for the vacancy, against orthorhombic S₈ (space group Fddd). The vacancy is set against the supercell relaxed without it, which lies 0.09 eV under the undistorted crystal. A lone vacancy's energy in this crystal may be very different, so nothing here counts as a value. A learned potential (PET-OMat) gave DFT its first guess.", "The remaining notes are on the crystal's structure and ground state.", "The crystal lies 9 meV per atom above another structure of this formula, one from the Materials Project in space group I422.", "Without a U, the gap in r²SCAN of a compound with moments on an open d shell can be several times too narrow."]}, "run_times": {"this_property": ["The learned potential PET-OMat, relaxations of a supercell with a vacancy (62 atoms, 1 defect position): 42 s on 16 vCPUs (Intel Xeon).", "r²SCAN relaxation in a fixed cell, 3 runs (4 k-points, spin-polarised): from 34 s (62 atoms, 6 steps) to 78 s (62 atoms, 8 steps) on 16 vCPUs, summing to 3.1 min.", "r²SCAN single point, 2 runs (7 atoms, spin-polarised): 8 s (36 k-points) and 16 s (108 k-points) on 4 vCPUs (AMD EPYC).", "r²SCAN single point, 3 runs (spin-polarised): from 44 s (62 atoms, 4 k-points) to 86 s (62 atoms, 12 k-points) on 16 vCPUs, summing to 3.3 min.", "Together these used 1.9 vCPU-hours.", "Its runs, timed or not, include those on the perfect crystal, but not any shared ones behind its element's energy."]}}